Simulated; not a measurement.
{"formula": "YRhSb", "space_group": "Pnma", "property": "plasma frequency and Fermi velocity", "method": {"name": "r²SCAN", "program": "The DFT code and BoltzTraP2 26.3.1", "known_error": "In our tests on 28 metals, its plasma frequencies missed the measured ones by 13% in the median and were mostly too high, most of all in the magnets Fe and FeSn, at 1.7 and 2.6 times the measured."}, "notes": ["BoltzTraP2 interpolated the bands from 2484 irreducible k-points. The sums over the Fermi surface are at 300 K, without spin–orbit coupling. The plasma frequency is Drude's, unscreened. All electrons are taken to have one mean free path λ, which isn't calculated. Correlations that make electrons heavier are left out."], "structure": {"cell": {"a": 7.175, "b": 4.531, "c": 7.824}, "sites": [["Y", "4c", 0.009, 0.25, 0.2021], ["Rh", "4c", 0.3061, 0.25, 0.9174], ["Sb", "4c", 0.1947, 0.25, 0.5917]], "relaxed_in": "r²SCAN", "starting_structure": "a calculated one from the Open Quantum Materials Database"}, "values": {"plasma_frequency_eV": 3.63, "rms_fermi_velocity_1e5_m_per_s": 4.92, "resistivity_times_mean_free_path_1e-16_ohm_m2": 19.1, "lowest_plasma_frequency_eV": 2.99, "highest_plasma_frequency_eV": 4.44, "resistivity_times_mean_free_path_along_best_axis_1e-16_ohm_m2": 12.3, "resistivity_times_mean_free_path_along_worst_axis_1e-16_ohm_m2": 32.0}, "ground_state": {"method": "r²SCAN", "program": "dft", "energy_above_hull_meV_per_atom": 0, "magnetic_order": "none"}, "notes_on_the_results": {"notes": ["The plasma frequency is 4.44 eV along b, 3.30 along a and 2.99 along c, with a root mean square of 3.63. On their own k-mesh, these sums have 0.44 states per eV and atom at the Fermi level.", "The resistivity times λ is 12.3 × 10⁻¹⁶ Ω m² along b, 22.6 along a and 32.0 along c, with a harmonic mean of 19.1."]}, "run_times": {"this_property": ["r²SCAN single point with band energies, 10 runs (12 atoms, 200 k-points): from 10 s (bands at 63 k-points) to 50 s (bands at 1,242 k-points) on 16 vCPUs, summing to 4.4 min.", "BoltzTraP2, band interpolation and Boltzmann transport, 5 runs (12 atoms, 6 bands): from 3 s (156 irreducible k-points) to 40 s (2,484 irreducible k-points) on 4 vCPUs (AMD EPYC), summing to 61 s.", "Together these used 75 vCPU-minutes."]}}